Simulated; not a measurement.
{"formula": "NbFeIrAl", "space_group": "F-43m", "property": "magnetocrystalline anisotropy and orbital moments", "method": {"name": "r²SCAN with spin–orbit coupling, in the projected form, by second variation, summed by tetrahedra", "program": "dft", "known_error": "On 20 ferromagnetic metals in our tests, given their measured structures and orders, it had the measured easy direction for 16 and the anisotropy constant within a factor of two for 10, but another order can reverse its sign. r²SCAN has no unique form for spins that can tilt. On 60 random magnets with small cells, in the DFT code but with smearing, older PAW data and coarser k-meshes, the spin–orbit part in its multicollinear form, which we trust less, differed from the projected form's by a median of 21%, and had the other sign for 6. In the projected form, second variation came within 10% of self-consistent runs for 56 of the 58 of those that had both."}, "notes": ["With so heavy an element, second variation can be a third off a self-consistent result.", "The anisotropy is for 0 K, and includes the dipolar energy. We haven't tested the orbital moments against measurements.", "The remaining notes are on the crystal's structure and ground state.", "r²SCAN puts the magnetic metals Cr, Fe and Co too low in energy beside many of their compounds, so one that has been made can seem unstable, most of all where that element is among its competing phases.", "r²SCAN can give a metal moments that are too large, or that the real one lacks, and can choose the wrong order."], "caution": "The crystal's structure or ground state is in some doubt; see the notes after the results.", "values": {"anisotropy_constant_MJ_per_m3": -2.92, "anisotropy_energy_meV_per_magnetic_atom": -1.0, "easy_plane_at_right_angles_to": "c", "direction_is_clear_of_the_k_point_error": true, "orbital_moments_μB": {"spins along c": {"Fe": 0.033, "Ir": 0.024}, "spins along a": {"Fe": 0.027, "Ir": 0.01}}}, "structure": {"cell": {"a": 6.127}, "sites": [["Nb", "4a", 0, 0, 0], ["Fe", "4c", 0.25, 0.25, 0.25], ["Ir", "4d", 0.75, 0.75, 0.75], ["Al", "4b", 0.5, 0.5, 0.5]], "relaxed_in": "r²SCAN", "starting_structure": "a calculated one from the Open Quantum Materials Database"}, "ground_state": {"method": "r²SCAN", "program": "dft", "energy_above_hull_meV_per_atom": 18, "magnetic_order": "antiferromagnetic"}, "notes_on_the_results": {"notes": ["In the calculated order, spins are opposed in 2/3 of the Fe–Fe pairs at 4.33 Å and in none at 6.13 Å. The real crystal's pattern can be another.", "Spin–orbit coupling is added to the collinear state by second variation. In r²SCAN the spin moments within atomic spheres are Fe ±2.11, Ir ±0.11 μB.", "The spins lie in the plane at right angles to c. Along c they cost 1.05 meV per magnetic atom more, so K = −2.92 MJ/m³, to within about 0.11 from the k-points and how they are summed. The order has less symmetry than the crystal, and this is for the domain whose spins are reversed by the shortest step along [011] and kept by that along [110].", "In meV per magnetic atom, the energy along a less that along c is made of −1.06 from spin–orbit coupling in second variation with smearing, +0.03 from removing the smearing and −0.01 from the dipolar fields between the atoms (without a sample's shape). Half the change in each element's spin–orbit energy is Nb −0.06, Fe +0.14, Ir −1.01, Al +0.00. That splits what two elements cause together equally between them, and would add up to the first part if second order were exact.", "Orbital moments are means over a site's atoms, projected on orthogonalised (Löwdin) atomic orbitals, in second variation, and positive where parallel to the atom's spin.", "The dipolar part is summed over the spin density of the run without spin–orbit coupling. It leaves out each atom's field on itself, taking an atom to be all the points that lie nearest to it.", "In its projected form, r²SCAN sees the spin density only along the direction that is being tested, so a tilt of the spins away from that direction has no exchange field.", "The finest k-mesh has 3,456 points. The directions' energies are summed on it by tetrahedra, which have no smearing but converge more slowly with the k-mesh. The density, the spin and orbital moments and the elements' shares have a Gaussian smearing of 0.1 eV. The PAW data and the cutoff, of 627 eV, are the defaults of the DFT code.", "The remaining notes are on the crystal's structure and ground state.", "In its magnetic order, a distortion strains the crystal by up to 0.8%, which is averaged out in the structure that is given."]}, "run_times": {"this_property": ["r²SCAN single point (8 atoms, 432 k-points, spin-polarised): 29 s on 4 vCPUs (Intel Xeon).", "NumPy and SciPy, dipolar sum over the spin density: 3 s on 4 vCPUs (Intel Xeon).", "r²SCAN single point with force-theorem magnetic anisotropy, continued from the converged state (8 atoms, 432 k-points, 3,456-point k-mesh for the non-self-consistent bands, spin-polarised): 3.9 min on 4 vCPUs (Intel Xeon).", "Together these used 18 vCPU-minutes."]}}